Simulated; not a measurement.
{"formula": "IrTaO4", "space_group": "I4_1md", "property": "vacancy", "of": {"defect": "O vacancy", "site": ["O", "8b", 0, 0.2054, 0.2591], "charge": 0}, "method": {"name": "r²SCAN supercell, relaxed in a fixed cell", "program": "dft", "known_error": "In 25 pure metals the vacancy's energy was 0.3 eV from the measured one on average and up to 1.1 eV off, and O's in twelve oxides 0.8 eV and up to 1.9; no alloy or metallic compound was checked, and of magnetic compounds only two oxides, whose O vacancies were 0.3 and 0.9 eV too high."}, "notes": ["It is in a supercell of 96 atoms that repeats every 11.3 Å.", "In the compound the chemical potential of O is at most its element's, and wherever it is lower, the vacancy costs less by as much.", "Only the neutral defect was calculated, though in a crystal with a gap a charged one may cost less.", "An element's sites are numbered in the order in which the structure lists them.", "The values leave out spin–orbit coupling.", "The remaining notes are on the crystal's structure and ground state.", "In our tests on compounds of Rh, Ir, Pd, Pt or Au with oxygen or a halogen, the gap in r²SCAN was typically 30 to 50% narrower than HSE06's, which may itself be too wide.", "With spin–orbit coupling a gap in r²SCAN is usually too narrow, so it needn't be nearer the real one than the gap without."], "structure": {"cell": {"a": 6.756, "c": 5.97}, "sites": [["Ir", "4a", 0, 0, 0], ["Ta", "4a", 0, 0, 0.4809], ["O", "8b", 0, 0.1978, 0.7387], ["O", "8b", 0, 0.2054, 0.2591]], "relaxed_in": "r²SCAN", "starting_structure": "a calculated one from the Alexandria database"}, "values": {"formation_energy_with_its_atom_put_in_its_element_eV": 4.1, "the_same_with_no_atom_moved_eV": 4.99, "element_as": "O₂ molecules", "change_of_net_moment_muB": 0.0}, "ground_state": {"method": "r²SCAN", "program": "dft", "energy_above_hull_meV_per_atom": 95, "magnetic_order": "none"}, "notes_on_the_results": {"notes": ["Of the sites that DFT relaxed, the cheapest is O2.", "Relaxing moves the nearest atoms: 1 Ta by 0.10 Å inwards; 2 Ir by 0.23 to 0.44 Å inwards. The distances that shorten by 0.4 Å or more, to under 3.6 Å, are 1 Ir–Ta from 3.65 to 3.14 Å and 1 Ir–Ir from 3.69 to 3.04 Å.", "The crystal's gap in r²SCAN is 1.40 eV, and the vacancy leaves 2.0 empty states in it, about 0.7 eV above the valence band. Its filled levels lie in the valence band or near it, so any electrons that it frees lie that low, which doesn't rule out a deep donor.", "A learned potential (PET-OMat) gave DFT its first guesses, and found no other low minimum by pushing the atoms around this vacancy. From the undistorted crystal, DFT reached the same energy. Also relaxed: O1, 0.25 eV higher (its largest move is Ir's 0.36 Å and its shortest new contact is Ir–Ta at 2.65 Å)."]}, "run_times": {"this_property": ["The learned potential PET-OMat, relaxations of a supercell with a vacancy (95 atoms, 2 defect positions): 66 s on 16 vCPUs (Intel Xeon).", "r²SCAN relaxation in a fixed cell, 2 runs (95 atoms, 4 k-points, 7 steps): 85 s to 2.7 min each on 4 vCPUs.", "r²SCAN relaxation in a fixed cell, 2 runs (4 k-points): 53 s (95 atoms, 10 steps) and 94 s (96 atoms, 6 steps) on 16 vCPUs.", "r²SCAN relaxation in a fixed cell (95 atoms, 4 k-points, 10 steps): 5 s on one H100 GPU.", "r²SCAN single point, 11 runs: from 3 s (12 atoms, 32 k-points) to 6.0 min (95 atoms, 4 k-points, spin-polarised) on 4 vCPUs, summing to 18 min.", "r²SCAN single point (95 atoms, 4 k-points, spin-polarised): 37 s on 16 vCPUs (AMD EPYC).", "r²SCAN single point (95 atoms, 3×3×3 k-mesh): 4 s on one H100 GPU.", "Together these used 2.6 vCPU-hours and 9 s of an H100.", "Its runs, timed or not, include those on the perfect crystal, but not any shared ones behind its element's energy."]}}